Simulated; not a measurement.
{"formula": "KC3O4N3", "space_group": "C2/m", "property": "refractive index and optical absorption", "method": {"name": "r²SCAN by independent particles, moved to HSE06's gap, without excitons, local fields, phonons or spin–orbit coupling", "program": "dft", "known_error": "In our tests on 54 crystals with direct gaps over 1.2 eV, it missed the refractive index measured below the gap by 3% on average, while Abbe numbers were about a quarter too high, and absorption near the edge was often only half the measured."}, "notes": ["Local fields, which are strong in a molecule or a molecular ion, would lower the index most along its bonds, and can halve the birefringence, though they hardly changed a carbonate's.", "The onsets share the error of HSE06's gap. In our tests on 150 semiconductors to which it gave 1 to 4 eV, HSE06 missed the measured gap by 0.3 eV on average, and was up to about 1 eV too narrow in ionic ones.", "Coordinates of k are in the reciprocal axes of the conventional cell.", "The remaining notes are on the crystal's structure and ground state.", "The gap in r²SCAN is typically 20 to 30% too narrow, by our tests."], "values": {"refractive_index_at_long_wavelengths": 2.08, "electronic_permittivity": 4.52, "refractive_index_at_589_nm": 2.61, "refractive_index_at_589_nm_by_polarisation": {"at 45° from c": 1.57, "at 23° from a": 2.49, "along b": 3.78}, "birefringence_at_long_wavelengths": 1.11, "birefringence_at_589_nm": 2.209, "abbe_number": null, "onset_of_direct_absorption_at_1_per_μm_eV": 1.91, "onset_above_band_gap_eV": 0.3, "onset_of_direct_absorption_at_10_per_μm_eV": 2.01, "direct_absorption_at_589_nm_per_μm": 12, "efficiency_of_an_ideal_solar_cell_0.5_μm_thick_by_direct_absorption_percent": 19.9}, "structure": {"cell": {"a": 11.751, "b": 9.658, "c": 5.267, "beta": 112.05}, "sites": [["K", "4i", 0.1654, 0, 0.3703], ["C", "4g", 0, 0.4262, 0], ["C", "8j", 0.081, 0.3893, 0.8661], ["O", "8j", 0.0534, 0.1553, 0.8117], ["O", "8j", 0.1917, 0.2518, 0.6901], ["N", "4i", 0.3708, 0, 0.2082], ["N", "8j", 0.1105, 0.2586, 0.7871]], "relaxed_in": "r²SCAN", "starting_structure": "a measured one from the Crystallography Open Database"}, "ground_state": {"method": "r²SCAN", "program": "dft", "energy_above_hull_meV_per_atom": 700, "magnetic_order": "none"}, "notes_on_the_results": {"notes": ["Every transition is moved up by 0.53 eV, which makes the least direct gap 1.91 eV, as in HSE06. The band gap in HSE06 is 1.61 eV, and without phonons nothing is absorbed between the two.", "The transition across r²SCAN's least direct gap, at a point near k = (1.14, 0, −0.34), is weak: its Kane energy 2|p|²/m is 0.77 eV, as a mean over polarisations. No transition at that point up to 3.0 eV higher has a mean Kane energy of 1 eV.", "Some polarisation reaches 1 per μm at 1.91 eV, and at 2.66 eV all of them do, a spread of 0.75 eV. The first polarisation lies along b and the last at 46° from c, 90° apart.", "Up to 9 eV, the mean ε₂, smoothed, has 5 peaks, of which the lowest in energy and the most prominent are 5.5 at 2.5 eV, 3.1 at 4.1 eV, 3.3 at 4.8 eV and 4.0 at 6.9 eV.", "Light of 589 nm lies above the direct gap, so the index there is the real part of a complex one, which we haven't tested and which can change fast with the wavelength. The mean index doesn't rise from 656 nm to 486, where it is 2.71 and 2.40, so it has no Abbe number.", "The mean indices, the absorption, its onsets and the efficiency are from n and k averaged over the three principal polarisations, whose permittivities are the eigenvalues of the complex tensor. The electronic permittivity is the mean of those eigenvalues in the static limit, and so needn't be the mean index squared. At 589 nm the three polarisations have indices of 1.57, 2.49 and 3.78, and coefficients 4πk/λ of 0.32, 0.40 and 37 per μm. The onsets that are given for single polarisations are for linear ones, which needn't be these. Where the polarisations differ much, a real film or powder can be far from their mean, depending on its grains' size and orientation.", "Sunlight (AM1.5G) offers 25.2 mA/cm² above the band gap of 1.61 eV, of which a film 500 nm thick on a mirror, with no reflection at its front, absorbs 16.7 by direct transitions. With only the radiative loss of a perfect absorber with that gap, a film's efficiency would be 19.9%.", "At photon energies where a polarisation has a negative ε₁ and an ε₂ under 0.05, it reflects light and hardly absorbs it, so its k counts as zero in the absorption, the onsets and the efficiency."]}, "run_times": {"this_property": ["HSE06 single point with band energies (22 atoms, 75 k-points, bands at 6 k-points): 40 s on 16 vCPUs (AMD EPYC).", "r²SCAN single point with independent-particle optics, 2 runs (22 atoms, 75 k-points): 26 s (1 k-point for the optics, 28 empty bands) and 14 min (62 empty bands) on 4 vCPUs (AMD EPYC).", "Together these used 67 vCPU-minutes."]}}